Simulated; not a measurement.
{"step": "CH3NH* → CH3* + NH*", "face": "Al₃Ta(110)", "about": "Part of a network of reactions for the thermal atomic layer deposition of Al3Ta on itself. The slab was cut from the crystal at rev-vdW-DF2's lattice (a = 3.846, c = 8.550 Å), and is 8.1 Å thick, with its lowest 57% of atoms held and Al outermost. In rev-vdW-DF2 it had the lowest surface energy of 23 endings of 9 low-index faces that aren't polar, each in its smallest cell, at chemical potentials midway between those of the film's equilibria with its two neighbouring solids. In rev-vdW-DF2's tests of this slab with Cl, CO and an adatom, a finer k-mesh than the energies' moved an energy of adsorption by up to 0.01 eV (0.7%), a wider cell (where the site was the same) by 0.01 eV (0.6%), and more held layers by 0.04 eV (2.3%), where the percentages are of those energies' mean size.", "method": "Plane-wave PAW DFT in our DFT code. rev-vdW-DF2 made the structures and vibrations, from starts that learned potentials proposed, and r²SCAN+rVV10, optB88-vdW and RPBE are single points on those structures. optB88-vdW is close kin to rev-vdW-DF2, so their agreement shows little, and RPBE has no dispersion, so it binds large fragments too weakly. A star marks what is adsorbed. Each fragment is alone in its cell on a clean face, where a film that grows is crowded and rough. Energies are electronic, with no zero-point energy unless they say so. The slab is Al66Ta18, with its lowest 48 atoms held, in a cell of 1.40 nm² by 25 Å, with a dipole correction. Its k-mesh is 2×2 shifted for structures and 3×3 for energies, which are extrapolated from a Gaussian smearing of 0.2 eV. Each energy had a search for lower electronic states. rev-vdW-DF2's also tested for a magnet, and the other methods have spin only where it found one. Wavenumbers are with the slab held still, so by the reduced mass the stretch of a bond to one of its atoms is too low, by up to about half where that atom is much the lighter. Reactants and products are each at their lowest found, and apart, from runs that aren't among those timed here. Atoms count as bonded within 1.22 times the sum of their covalent radii plus 0.1 Å, and hollows of different stacking aren't told apart.", "search": "The learned potential PET-MAD began 18 scans and 40 guesses with the bonds half made, and refined the lowest, which it also tried at 24 other places. Another learned potential climbed from 32 copies of the lowest tops. DFT tried 3 of the lowest paths, and a lower one may exist. Moves between sites and conformers are taken to be faster than the step. One calculator jumped between all these structures, which is the likely cause of any warning on its trajectory's energy.", "known_errors": ["Against 15 barriers of small molecules on Ru, Rh, Ir and NiAl, derived from measurements (three are those of functionals that match molecular beams, one of them RPBE), the mean absolute error was 0.41 eV (46% of the mean size) in rev-vdW-DF2, 0.50 (55%) in r²SCAN+rVV10, 0.35 (39%) in optB88-vdW and 0.16 (18%) in RPBE. On average rev-vdW-DF2 put the 7 from the gas 0.56 eV (77%) too low, the 5 splittings on the surface 0.29 eV (31%) too low and the 3 recombinations 0.28 eV (22%) too high. In rev-vdW-DF2, 29 differences between them of over 0.2 eV (0.87 on average) were 58% off, and 86% had the right sign. So rev-vdW-DF2 missed our pass mark (0.2 eV and 25%, with differences under 50% off and 85% right in sign). RPBE met it. Trends between faces are barely tested. No measured case had a halogen, a precursor or a large ligand, or was on Mo or a silicide.", "A random 162 steps were searched again on PET-MAD alone, about three times as hard and from another seed. In rev-vdW-DF2 its top was over 0.1 eV lower (about 14% of a typical barrier) in 24, and that much higher in 11. Only 10 of the lower ones were converged saddles that lead to the products, and those were at most 0.5 eV lower.", "As a test of the program alone, VASP made r²SCAN+rVV10 single points on the same structures for 1099 steps of smaller fragments without spin. Its barriers differed from our DFT code's by a mean 0.004 eV (0.6% of their mean size), and by at most 0.03."], "outcome": "The top is a saddle that was converged on DFT's forces, with a negative curvature along its mode. DFT relaxations from its two sides gave the structures before and after it. Those could stop at 0.05 eV/Å, so either may be a shelf and no true minimum.", "top_above_the_reactants_eV": {"rev-vdW-DF2": 2.06, "r²SCAN+rVV10": 2.06, "optB88-vdW": 1.98, "RPBE": 2.11, "range": "0.13 eV, 6% of their mean size (0.08 eV without RPBE)"}, "reaction_energy_eV": {"rev-vdW-DF2": -0.28, "r²SCAN+rVV10": -0.27, "optB88-vdW": -0.37, "RPBE": -0.2, "range": "0.17 eV, 61% of their mean size (0.10 eV without RPBE)", "signs": "agree"}, "rates": {"about": "By transition-state theory, at kT/h over the highest in free energy of the top and the two sides, with no tunnelling, diffusion or count of equivalent paths. Where two fragments meet, a constant is per site, and is to be multiplied by both coverages. The adsorbate's atoms vibrate harmonically on a rigid slab, with imaginary modes and those under 50 cm⁻¹ raised to that, which understates the entropy of what is loosely bound.", "°C": [200, 300, 400], "forward": {"rev-vdW-DF2_zero_point_change_to_the_top_eV": -0.18, "rev-vdW-DF2_prefactor_over_the_top_at_300_°C_per_s": "7.5e+13", "log10_rate_constant_per_s": {"rev-vdW-DF2": [-6.4, -2.7, -0.1], "r²SCAN+rVV10": [-6.3, -2.7, -0.1], "optB88-vdW": [-5.5, -2.0, 0.5], "RPBE": [-6.9, -3.2, -0.5], "range": [1.4, 1.2, 1.0], "range_without_RPBE": [0.9, 0.7, 0.6]}}, "backward": {"rev-vdW-DF2_zero_point_change_to_the_top_eV": -0.05, "rev-vdW-DF2_prefactor_over_the_top_at_300_°C_per_s": "1.4e+13", "log10_rate_constant_per_s": {"rev-vdW-DF2": [-11.3, -7.0, -3.9], "r²SCAN+rVV10": [-11.2, -6.9, -3.9], "optB88-vdW": [-11.5, -7.2, -4.1], "RPBE": [-11.1, -6.8, -3.8], "range": [0.4, 0.4, 0.3], "range_without_RPBE": [0.3, 0.3, 0.2]}}}, "in_rev-vdW-DF2": {"apart": {"CH3NH*": "N to 2 Al", "CH3*": "C to 1 Al", "NH*": "N to 2 Al and 1 Ta"}, "along_the_path": {"before": {"eV_against_the_top_on_the_structures_mesh": -2.06, "parting_C1–N5_Å": 1.49, "bonded": "N to 2 Al"}, "top": {"eV_against_the_top_on_the_structures_mesh": 0.0, "parting_C1–N5_Å": 2.28, "bonded": "N to 2 Al"}, "after": {"eV_against_the_top_on_the_structures_mesh": -2.22, "parting_C1–N5_Å": 3.12, "bonded": "C to 2 Al; N to 2 Al and 1 Ta"}}, "at_the_top": {"bonds_to_the_slab_Å": {"N5–Al(s)": [1.86, 1.86]}, "own_bonds_Å": {"C1–H2": 1.09, "C1–H3": 1.09, "C1–H4": 1.09, "N5–H6": 1.02}, "bader_charge_e": -1.43, "bader_charges_e": {"C1": -0.15, "H2": 0.03, "H3": 0.02, "H4": 0.02, "N5": -1.72, "H6": 0.37}, "work_function_eV": {"clean": 4.01, "with_it": 3.9}, "moment_of_the_cell_μB": 0.55, "largest_move_of_a_slab_atom_Å": 0.2, "wavenumbers_cm-1": "430i 51 88 108 145 451 515 542 574 674 840 879 1354 1372 2983 3133 3150 3428", "structure_Å": "C1 0.00 0.00 2.65; H2 -0.78 -0.31 3.34; H3 1.01 -0.32 2.91; H4 -0.10 1.01 2.25; N5 -0.95 -1.27 1.02; H6 -0.95 -2.07 1.65; Al(s) -2.44 -0.68 0.06; Al(s) 0.56 -0.67 0.12"}}, "doubts": ["Some of these results are doubtful; see the notes after them."], "notes_on_the_results": {"doubts": ["The top had the program's warning on its electronic state: unconfirmed state."]}, "run_times": ["a search for a fragment's poses with the learned potential PET-MAD (90 atoms): 204 s on 16 vCPUs (AMD EPYC).", "a search for a step's saddles with the learned potential PET-MAD (90 atoms): 1,241 s on 16 vCPUs (AMD EPYC).", "rev-vdW-DF2 search for a saddle and its ends in our DFT code, with the learned potential PET-MAD choosing the steps, 2 runs (90 atoms): 767 to 1,316 s each on 16 vCPUs (AMD EPYC, Intel Xeon).", "rev-vdW-DF2 relaxation of a slab in our DFT code (84 atoms): 35 s on 16 vCPUs (AMD EPYC).", "rev-vdW-DF2 single point on a slab in our DFT code, with a search for lower electronic states, 3 runs (84 to 90 atoms): 18 to 367 s each on 16 vCPUs (AMD EPYC).", "r²SCAN+rVV10 single point on a slab in our DFT code, with a search for lower electronic states, 2 runs (84 to 90 atoms): 126 to 493 s each on 16 vCPUs (AMD EPYC).", "optB88-vdW single point on a slab in our DFT code, with a search for lower electronic states, 2 runs (84 to 90 atoms): 29 to 825 s each on 16 vCPUs (AMD EPYC, Intel Xeon).", "RPBE single point on a slab in our DFT code, with a search for lower electronic states, 2 runs (84 to 90 atoms): 28 to 452 s each on 16 vCPUs (AMD EPYC).", "searches for saddles and their ends with a learned potential, and not DFT (90 atoms): 18 s on one shared H100.", "rev-vdW-DF2 force constants of an adsorbate by finite differences in our DFT code (90 atoms): 858 s on 16 vCPUs (Intel Xeon)."]}